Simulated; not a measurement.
{"formula": "Si3N4", "space_group": "P31c", "property": "point defect", "of": {"defect": "interstitial H"}, "method": {"name": "HSE06 supercell at one k-point, with the atoms relaxed from where r²SCAN left them after a search in PBEsol, and corrected for its size, with r²SCAN's changes of energy in a larger supercell of 168 atoms", "program": "VASP 6.6.1, with our DFT code for the band gap and the permittivities, and pydefect 0.10.1 for the correction", "known_error": "Hydrogen's levels were 0.09 eV from measured ones on average in eight semiconductors, though in wide gaps it came out deep where a shallow state is also seen; those tests had no larger supercell and no relaxation in the hybrid."}, "notes": ["Charges from +1 to −1 were calculated, in a supercell of 84 atoms whose images lie 9.6 Å apart. There, at one mean-value k-point, away from Γ, VASP relaxed 19 defect structures with PBEsol, and then, with r²SCAN, the best at each charge that the defect held. A relaxation stops, often at its first step in the second functional, once it is predicted to gain under 4 meV more in the first or 8 meV in the second, and that gain is counted. One that runs out of steps may have up to 50 meV left. The size correction (after Kumagai and Oba) uses a static permittivity of 7.6 to 7.8 by axis.", "Only its likeliest places were calculated, so a lower one may have been missed. Only the nearest neighbours are listed, so longer bonds may be left out.", "The remaining notes are on the crystal's structure and ground state.", "The gap in r²SCAN is typically 20 to 30% too narrow, by our tests."], "caution": "Some of these results are doubtful; see the notes after them.", "structure": {"cell": {"a": 7.752, "c": 5.62}, "sites": [["Si", "6c", 0.082, 0.5125, 0], ["Si", "6c", 0.0863, 0.8329, 0.2921], ["N", "2a", 0, 0, 0.2927], ["N", "2b", "1/3", "2/3", 0.9444], ["N", "6c", 0.0034, 0.6852, 0.0386], ["N", "6c", 0.0455, 0.3902, 0.2727]], "relaxed_in": "r²SCAN", "starting_structure": "a calculated one from the Materials Project"}, "values": {"host_band_gap_eV": 6.13, "stable_charges": [1, -1], "transition_levels": [{"charges": "+1/-1", "above_valence_band_eV": 3.5, "below_conduction_band_eV": 2.63}]}, "ground_state": {"method": "r²SCAN", "program": "our DFT code", "energy_above_hull_meV_per_atom": 0, "magnetic_order": "none"}, "notes_on_the_results": {"notes": ["VASP then relaxed the perfect cell and three of the defect's structures in HSE06, on the same lattice. The perfect cell's atoms moved by up to 0.01 Å, which gained 0.00 eV, and the defect's structures were given the same moves beforehand. The valence-band top is the perfect cell's highest level, moved by r²SCAN's step from its k-point to the true top, and the gap of 6.1 eV is HSE06's by our DFT code.", "With r²SCAN, VASP also relaxed the states that are stable or nearly so in a larger supercell, of 168 atoms whose images lie 13.4 Å apart, and corrected them likewise. That changed their energies by +0.02 eV at +1, 0.00 eV at 0 and −0.01 eV at −1. HSE06 wasn't run in that cell, and its energies at those charges are given the same changes.", "As the Fermi level rises through the gap, the defect's charge goes from +1 to −1. (+1/−1) lies 3.50 eV above the valence-band top and 2.63 eV below the conduction-band bottom. It takes more than one electron at once (negative U), and there the charge 0 lies 0.56 eV higher.", "Counting from the valence-band top, the study from r²SCAN's energies, in the same gap, has (+1/−1) at 3.52 eV.", "At a charge of +1, it has 1 N at 1.04 Å. At a charge of −1, it has 2 Si at 1.56 to 1.66 Å.", "The defect's own relaxation in HSE06 gained 0.01 eV at +1, 0.01 eV at 0 and 0.01 eV at −1.", "From H₂ gas at 1000 K and 1 bar, whatever else that would form, H⁺ costs −0.85 eV with the Fermi level at the valence-band top.", "HSE06 often makes so wide a gap too narrow, by a few tenths of an eV or, in the widest, by over 2 eV, so levels may lie further from one edge or both than is given, and one just inside the true gap may be missed.", "Another form of this crystal is 3 meV per atom lower, so this one may be unstable to a distortion that this supercell can't hold."]}, "run_times": {"this_property": ["Our DFT code, r²SCAN single point (28 atoms, 36 k-points): 8 s on 4 vCPUs (AMD EPYC).", "Our DFT code, HSE06 single point with band energies (28 atoms, 24 k-points, bands at 1 k-point): 51 s on 16 vCPUs (AMD EPYC).", "Our DFT code, r²SCAN single point with band energies (28 atoms, 80 k-points, bands at 4 k-points): 10 s on 4 vCPUs (AMD EPYC).", "Our DFT code, r²SCAN DFPT Γ-point phonons, permittivity and Born charges with their ground state (28 atoms, 36 k-points, 36-point k-mesh for the density and further k-points of its own for the field's response): 52 s on 16 vCPUs (AMD EPYC).", "pydefect, finite-size charge corrections, 22 runs: 2 to 3 s each on 4 vCPUs (AMD EPYC), summing to 46 s.", "Its runs, timed or not, include those on the perfect crystal, and the semilocal search for the defect's structures."]}}